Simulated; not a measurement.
{"formula": "Sr2PtO4", "space_group": "Cmce", "property": "orbital make-up of the electronic states", "method": {"name": "r²SCAN, with Löwdin's projections of the states", "program": "our DFT code", "known_error": "In our tests on 61 crystals, our DFT code and VASP agreed within 0.05 eV on a centre and 1 point on a share nine times in ten, but another choice of orbitals often changes a share by 10 to 60% of itself, and typically moves a centre by 0.1 eV, or by 0.3 for an early metal's d and 0.7 for a metal's p."}, "notes": ["Our DFT code projects the states on free atoms' orbitals, made orthogonal by Löwdin's method, and our own script averages over energy, so counts and shares are approximate.", "A shell's centre is the mean energy of the middle 80% of its filled states, over all its element's atoms, and its marks are the means around their 10% and 90% points. Its count includes its share of the bonds, so a formally empty shell has one too.", "What a shell has below the lowest energy that is counted, as in the 2s bands of N, O and F, is left out, so its count can be short.", "Energies are from the valence-band top, and states are counted down to −12 eV. A shell may have gaps between its marks, so its centre is a mean and needn't be a level. Weight in a distant band can pull a mark far out, and the centre too.", "The shares of the highest filled and the lowest empty state are means over any states that are degenerate with them. Those within 0.3 eV can differ, since a flatter band nearby can outweigh that state.", "The rest of the states lies in shells that aren't named, such as most elements' outer s, or in no orbital, as between the atoms. Most metals' empty p shells aren't projected on, so their neighbours' counts and shares take in part of that weight.", "The empty d shell of Sr is projected on for the shares, and not for the counts.", "The d shell of Sr is wide enough to take in part of the neighbours' states, so its weight in the filled states can be too high.", "These states are calculated without spin–orbit coupling, which would split Pt 5d."], "caution": "The crystal's structure or ground state is in some doubt; see the notes after the results.", "structure": {"cell": {"a": 5.467, "b": 12.668, "c": 5.694}, "sites": [["Sr", "8f", 0, 0.1488, 0.4884], ["Pt", "4a", 0, 0, 0], ["O", "8e", 0.25, 0.4664, 0.25], ["O", "8f", 0, 0.1606, 0.0491]], "relaxed_in": "r²SCAN", "starting_structure": "a calculated one from the Open Quantum Materials Database"}, "values": {"filled_shells": {"Pt 5d": {"electrons_per_atom": 7.6, "centre_eV": -4.03, "lower_mark_eV": -6.7, "upper_mark_eV": -0.6}, "O 2p": {"electrons_per_atom": 5.1, "centre_eV": -2.95, "lower_mark_eV": -6.1, "upper_mark_eV": -0.9}}, "shares_within_0.3_eV_of_the_valence_band_top_percent": {"Pt 5d": 47, "O 2p": 47, "Sr 4d": 3, "the rest": 3}, "shares_within_0.3_eV_of_the_conduction_band_bottom_percent": {"Pt 5d": 53, "O 2p": 37, "Sr 4d": 1, "the rest": 9}, "shares_of_the_highest_filled_state_percent": {"Pt 5d": 47, "O 2p": 46, "Sr 4d": 4, "the rest": 3}, "shares_of_the_lowest_empty_state_percent": {"Pt 5d": 52, "O 2p": 38, "Sr 4d": 1, "the rest": 8}}, "ground_state": {"method": "r²SCAN", "program": "our DFT code", "energy_above_hull_meV_per_atom": 27, "magnetic_order": "none"}, "notes_on_the_results": {"notes": ["The remaining notes are on the crystal's structure and ground state.", "In r²SCAN, a gap as narrow as this crystal's is often half the real one, or less."]}, "run_times": {"this_property": ["Our DFT code, r²SCAN single point with density of states, 2 runs (14 atoms, 180 k-points, 1,210-point k-mesh for the density of states): 20 to 23 s each on 16 vCPUs (AMD EPYC).", "Of these, the runs added for the analysis of the shells (methods run: r²SCAN) used 6.1 vCPU-minutes.", "Of these, the runs added for the analysis of the band edges (methods run: r²SCAN) used 5.3 vCPU-minutes.", "A calculation may also rest on runs that weren't added for it."]}}